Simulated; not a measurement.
{"formula": "Bi2Cu2HfO4S2", "space_group": "I4/mmm", "property": "orbital make-up of the electronic states", "method": {"name": "r²SCAN, with Löwdin's projections of the states", "program": "our DFT code", "known_error": "In our tests on 61 crystals, our DFT code and VASP agreed within 0.05 eV on a centre and 1 point on a share nine times in ten, but another choice of orbitals often changes a share by 10 to 60% of itself, and typically moves a centre by 0.1 eV, or by 0.3 for an early metal's d and 0.7 for a metal's p."}, "notes": ["Our DFT code projects the states on free atoms' orbitals, made orthogonal by Löwdin's method, and our own script averages over energy, so counts and shares are approximate.", "A shell's centre is the mean energy of the middle 80% of its filled states, over all its element's atoms, and its marks are the means around their 10% and 90% points. Its count includes its share of the bonds, so a formally empty shell has one too.", "What a shell has below the lowest energy that is counted, as in the 2s bands of N, O and F, is left out, so its count can be short.", "Energies are from the valence-band top, and states are counted down to −12 eV, or −17 for Bi 6s. A shell may have gaps between its marks, so its centre is a mean and needn't be a level. Weight in a distant band can pull a mark far out, and the centre too.", "The shares of the highest filled and the lowest empty state are means over any states that are degenerate with them. Those within 0.3 eV can differ, since a flatter band nearby can outweigh that state.", "The rest of the states lies in shells that aren't named, such as most elements' outer s, or in no orbital, as between the atoms. Most metals' empty p shells aren't projected on, so their neighbours' counts and shares take in part of that weight.", "These states are calculated without spin–orbit coupling, which would split Bi 6p and Hf 5d, and could mix or swap the make-up of the band edges.", "The remaining notes are on the crystal's structure and ground state.", "r²SCAN binds monovalent Cu in oxides too weakly against divalent Cu and the metal, by about 0.1 eV for each Cu atom in our test against measurement. So it makes Cu₂O unstable against CuO and Cu, though the real one is stable.", "The ground state's two gaps alone don't show whether spin–orbit coupling has inverted the bands.", "r²SCAN puts Cu's and Ag's filled d levels too high, so such a compound's gap is typically 0.8 to 1.5 eV too narrow, and can close.", "With spin–orbit coupling a gap in r²SCAN is usually too narrow, unless the bands are inverted, so it needn't be nearer the real one than the gap without."], "structure": {"cell": {"a": 3.727, "c": 22.893}, "sites": [["Bi", "4e", 0, 0, 0.3881], ["Cu", "4d", 0, 0.5, 0.25], ["Hf", "2a", 0, 0, 0], ["O", "8g", 0, 0.5, 0.054], ["S", "4e", 0, 0, 0.1849]], "relaxed_in": "r²SCAN", "starting_structure": "a calculated one from the Alexandria database"}, "values": {"filled_shells": {"Bi 6s": {"electrons_per_atom": 1.8, "centre_eV": -10.11, "lower_mark_eV": -12.1, "upper_mark_eV": -3.2}, "Bi 6p": {"electrons_per_atom": 1.4, "centre_eV": -5.45, "lower_mark_eV": -7.2, "upper_mark_eV": -2.2}, "Cu 3d": {"electrons_per_atom": 9.8, "centre_eV": -2.17, "lower_mark_eV": -4.1, "upper_mark_eV": -0.8}, "Hf 5d": {"electrons_per_atom": 1.5, "centre_eV": -5.71, "lower_mark_eV": -7.3, "upper_mark_eV": -3.5}, "O 2p": {"electrons_per_atom": 4.9, "centre_eV": -4.85, "lower_mark_eV": -7.3, "upper_mark_eV": -2.9}, "S 3p": {"electrons_per_atom": 4.9, "centre_eV": -3.85, "lower_mark_eV": -6.3, "upper_mark_eV": -0.7}}, "shares_within_0.3_eV_of_the_valence_band_top_percent": {"S 3p": 45, "Cu 3d": 44, "Bi 6p": 4, "O 2p": 3, "Bi 6s": 2, "Hf 5d": 1, "the rest": 2}, "shares_within_0.3_eV_of_the_conduction_band_bottom_percent": {"Bi 6p": 54, "Hf 5d": 12, "S 3p": 5, "Bi 6s": 2, "O 2p": 2, "Cu 3d": 1, "the rest": 24}, "shares_of_the_highest_filled_state_percent": {"S 3p": 48, "Cu 3d": 40, "O 2p": 5, "Bi 6s": 4, "Bi 6p": 1, "the rest": 2}, "shares_of_the_lowest_empty_state_percent": {"Bi 6p": 56, "Hf 5d": 12, "Bi 6s": 3, "S 3p": 2, "the rest": 26}}, "ground_state": {"method": "r²SCAN", "program": "our DFT code", "energy_above_hull_meV_per_atom": 50, "magnetic_order": "none"}, "run_times": {"this_property": ["Our DFT code, r²SCAN single point with density of states (11 atoms, 8×8×8 k-mesh, 15×15×15 k-mesh for the density of states): 24 s on 16 vCPUs (AMD EPYC)."]}}